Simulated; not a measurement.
{"formula": "NbNi5Zn4", "space_group": "P4/mmm", "property": "orbital make-up of the electronic states", "method": {"name": "r²SCAN, with Löwdin's projections of the states", "program": "our DFT code", "known_error": "In our tests on 61 crystals, our DFT code and VASP agreed within 0.05 eV on a centre and 1 point on a share nine times in ten, but another choice of orbitals often changes a share by 10 to 60% of itself, and typically moves a centre by 0.1 eV, or by 0.3 for an early metal's d and 0.7 for a metal's p."}, "notes": ["Our DFT code projects the states on free atoms' orbitals, made orthogonal by Löwdin's method, and our own script averages over energy, so counts and shares are approximate.", "A shell's centre is the mean energy of the middle 80% of its filled states, over all its element's atoms, and its marks are the means around their 10% and 90% points. Its count includes its share of the bonds, so a formally empty shell has one too.", "In our tests against measurement (in arXiv:1505.05245 and arXiv:2007.11150), r²SCAN put the d states of Zn and Cd 1.6 to 3.2 eV too high.", "Energies are from the Fermi level, and states are counted down to −12 eV, or −17 for Nb 4d and Zn 3d. A shell may have gaps between its marks, so its centre is a mean and needn't be a level. Weight in a distant band can pull a mark far out, and the centre too.", "Densities of states are of both spins, and are converged to about 5%, except beside narrow peaks and in dips. Those at the Fermi level are averaged over about 0.1 eV, so beside a steep edge they take in its tail.", "The rest of the states lies in shells that aren't named, such as most elements' outer s, or in no orbital, as between the atoms. Most metals' empty p shells aren't projected on, so their neighbours' counts and shares take in part of that weight."], "structure": {"cell": {"a": 2.723, "c": 16.267}, "sites": [["Nb", "1a", 0, 0, 0], ["Ni", "1d", 0.5, 0.5, 0.5], ["Ni", "2h", 0.5, 0.5, 0.1152], ["Ni", "2h", 0.5, 0.5, 0.3074], ["Zn", "2g", 0, 0, 0.2115], ["Zn", "2g", 0, 0, 0.4039]], "relaxed_in": "r²SCAN", "starting_structure": "a calculated one from the Alexandria database"}, "values": {"filled_shells": {"Nb 4d": {"electrons_per_atom": 4.4, "centre_eV": -2.54, "lower_mark_eV": -4.4, "upper_mark_eV": -0.5}, "Ni 3d": {"electrons_per_atom": 9.0, "centre_eV": -1.91, "lower_mark_eV": -3.5, "upper_mark_eV": -1.0}, "Zn 3d": {"electrons_per_atom": 10.0, "centre_eV": -7.45, "lower_mark_eV": -7.9, "upper_mark_eV": -6.8}}, "states_at_the_fermi_level_per_eV_per_atom": 0.43, "mean_states_per_eV_per_atom_in_ranges_from_the_fermi_level": {"−1.5 to 0 eV": 1.26, "−0.3 to 0 eV": 0.44, "0 to 0.3 eV": 0.47, "0 to 1.5 eV": 0.44}, "shares_at_the_fermi_level_percent": {"Ni 3d": 51, "Nb 4d": 22, "Zn 3d": 1, "the rest": 26}, "states_at_the_fermi_level_per_eV_per_atom_of_its_element": {"Nb 4d": 0.92, "Ni 3d": 0.43, "Zn 3d": 0.009}}, "ground_state": {"method": "r²SCAN", "program": "our DFT code", "energy_above_hull_meV_per_atom": 22, "magnetic_order": "none"}, "notes_on_the_results": {"notes": ["Within 1.5 eV of the Fermi level the density of states, per eV and atom and averaged over about 0.1 eV, is highest (2.98) at −1.25 eV. It stays above half of that from −2.63 to −0.98 eV, which reaches beyond those 1.5 eV. Within 1.5 eV of the Fermi level it is lowest (0.30) at the upper end of that range."]}, "run_times": {"this_property": ["Our DFT code, r²SCAN single point with density of states (10 atoms, 507 k-points, 2,304-point k-mesh for the density of states): 23 s on 16 vCPUs (AMD EPYC)."]}}